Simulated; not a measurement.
{"formula": "Cu2ZnSiTeS3", "space_group": "Cm", "property": "effective masses", "method": {"name": "r²SCAN without spin–orbit coupling or phonons, as the bare bands' conductivity masses, averaged over each edge's carriers at 300 K", "program": "The DFT code and BoltzTraP2 26.3.1", "known_error": "In our tests against HSE06 with spin–orbit coupling, r²SCAN's mean masses were 8% off for the electrons of 12 semiconductors and 13% off for the holes of nine, which were mostly too light."}, "notes": ["A carrier's mass is the harmonic mean over directions.", "The distance to the next band is the least at one k-point, among the states within 0.1 eV of the edge.", "Coordinates of k are in the reciprocal axes of the conventional cell.", "The remaining notes are on the crystal's structure and ground state.", "r²SCAN puts Cu's and Ag's filled d levels too high, so such a compound's gap is typically 0.6 to 1.1 eV too narrow, and can close."], "structure": {"cell": {"a": 7.723, "b": 7.565, "c": 6.612, "beta": 124.77}, "sites": [["Cu", "4b", 0, 0.2187, 0], ["Zn", "2a", 0.4912, 0, 0.46], ["Si", "2a", 0.9632, 0, 0.4617], ["Te", "2a", 0.3554, 0, 0.7403], ["S", "2a", 0.8618, 0, 0.7052], ["S", "4b", 0.3581, 0.2681, 0.2246]], "relaxed_in": "r²SCAN", "starting_structure": "a calculated one from the Open Quantum Materials Database"}, "values": {"electron_mass_mₑ": 0.26, "electron_masses_by_direction_mₑ": {"along b": 0.2, "at 13° from c": 0.28, "at 13° from the normal to the bc plane": 0.32}, "electron_density_of_states_mass_mₑ": 0.25, "effective_density_of_conduction_states_at_300_K_per_cm3": 3.1e+18, "conduction_bottom_at": "Γ", "distance_to_the_next_conduction_band_eV": 0.65, "hole_mass_mₑ": 0.87, "hole_masses_by_direction_mₑ": {"along b": 0.37, "at 7° from the normal to the ab plane": 1.8, "at 7° from a": 4.6}, "hole_density_of_states_mass_mₑ": 2.5, "effective_density_of_valence_states_at_300_K_per_cm3": 9.7e+19, "valence_top_at": "near k = (0.72, 0, −0.2)", "distance_to_the_next_valence_band_eV": 0.16}, "ground_state": {"method": "r²SCAN", "program": "dft", "energy_above_hull_meV_per_atom": 50, "magnetic_order": "none"}, "run_times": {"this_property": ["r²SCAN single point with band energies, 2 runs (8 atoms, 60 k-points): 9 s (bands at 1 k-point) and 22 s (bands at 109 k-points) on 4 vCPUs (AMD EPYC).", "r²SCAN single point with band energies, 4 runs (8 atoms, 60 k-points): from 10 s (bands at 320 k-points) to 16 s (bands at 254 k-points) on 16 vCPUs (AMD EPYC), summing to 55 s.", "BoltzTraP2, band interpolation and Boltzmann transport (8 atoms, 3 bands, 619 irreducible k-points): 7 s on 4 vCPUs (AMD EPYC).", "Together these used 17 vCPU-minutes."]}}